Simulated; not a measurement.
{"formula": "BiScIrO6", "space_group": "P-31c", "property": "electric field gradients and quadrupole couplings", "method": {"name": "r²SCAN", "program": "dft", "known_error": "These runs use the DFT code's usual PAW data, as the ground state did."}, "notes": ["Spin–orbit coupling is left out, which can move the gradients at and beside Bi and Ir. In our tests it moved some heavy elements' by next to nothing, and Bi's in Bi₂Se₃ by over half.", "The gradient at Ir depends on how its open d shell is filled, which spin–orbit coupling, left out here, can change. In our tests on four salts of Fe with nearly degenerate d orbitals, the splittings were mostly 1.6 to 3 times too large.", "The remaining notes are on the crystal's structure and ground state.", "The magnetic orders were compared without spin–orbit coupling, which is strong on Ir, and can change which is lowest.", "r²SCAN can choose the wrong magnetic order, or give one to a crystal that really has none."], "caution": "The crystal's structure or ground state is in some doubt; see the notes after the results.", "values": {"sites": {"Bi": {"Vzz_1e21_V_per_m2": -7.18, "asymmetry": 0.19, "Vzz_axis": "at 50° to its shortest bond (to O)", "isotope": "209Bi", "quadrupole_coupling_size_MHz": 73.2, "highest_NQR_line_MHz": 12.2}, "Sc": {"Vzz_1e21_V_per_m2": 1.63, "asymmetry": 0.06, "isotope": "45Sc", "quadrupole_coupling_size_MHz": 8.67, "highest_NQR_line_MHz": 1.86}, "Ir": {"Vzz_1e21_V_per_m2": 3.05, "asymmetry": 0.33, "isotope": "191Ir", "quadrupole_coupling_size_MHz": 60.1, "highest_NQR_line_MHz": 30.6}, "O": {"Vzz_1e21_V_per_m2": 8.34, "asymmetry": 0.37, "isotope": "17O", "quadrupole_coupling_size_MHz": 5.16, "highest_NQR_line_MHz": 1.51}}}, "structure": {"cell": {"a": 5.291, "c": 9.725}, "sites": [["Bi", "2b", 0, 0, 0], ["Sc", "2c", "1/3", "2/3", 0.25], ["Ir", "2d", "2/3", "1/3", 0.25], ["O", "12i", 0.0223, 0.3736, 0.6384]], "relaxed_in": "r²SCAN", "starting_structure": "a calculated one from the Alexandria database"}, "ground_state": {"method": "r²SCAN", "program": "dft", "energy_above_hull_meV_per_atom": 39, "magnetic_order": "antiferromagnetic"}, "notes_on_the_results": {"notes": ["The gradients are for atoms at rest. Vzz is the tensor's principal value of largest size. A coupling is the size of eQVzz/h, for the isotope's tabulated quadrupole moment Q (Stone, IAEA, INDC(NDS)-0833, 2021, and for Bi arXiv:2503.19488).", "By Löwdin's projections in the DFT code, Bi's p orbital along the axis of Vzz holds 0.51 electrons, and the two across it 0.48 each on average. These counts move charge from anions to cations, so they compare only between sites with like neighbours, and to about 0.03 electron. In our tests an imbalance of under 0.2 electron followed the gradient poorly.", "The gradient at Ir is less sure than the known error says.", "The gradients are those of the magnetic state, whose order, uneven filling of the orbitals or slight distortion can give a site a gradient or an asymmetry that the structure's symmetry forbids. Where it makes a site's atoms differ, the largest is given. Vzz runs from +8.07 to +8.34 at O. An NQR line leaves out the hyperfine field of that order, which would split it.", "The remaining notes are on the crystal's structure and ground state.", "Without a U, the gap in r²SCAN of a compound with moments on an open d shell can be several times too narrow."]}, "run_times": {"this_property": ["r²SCAN single point with electric field gradients (36 atoms, 224 k-points, spin-polarised): 89 s on 16 vCPUs (Intel Xeon).", "r²SCAN single point with electric field gradients on a coarser k-mesh as a check (36 atoms, 108 k-points, spin-polarised): 1.7 min on 16 vCPUs (Intel Xeon).", "r²SCAN single point (36 atoms, 180 k-points, spin-polarised): 76 s on 16 vCPUs (AMD EPYC).", "Together these used 71 vCPU-minutes."]}}